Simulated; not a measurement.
{"property": "core-level binding energies and their shifts (XPS)", "surface": "bare Mo(110)", "species": "SiMeCl3 (trichloro(methyl)silane), after a reaction on the surface. It is split into CH3Si (bonded to the surface's Mo) and 3 × Cl (bonded to the surface's Mo). Within the adsorbate 3 Si–Cl bonds opened.", "structure_from": "r²SCAN+rVV10 in our DFT code relaxed it, after a search with a learned potential. That search was for the whole adsorbate and met this product on the way, so other products may lie lower, and the barrier to it wasn't calculated. In that functional it lies at -5.76 eV from the clean slab and the free adsorbate.", "series": ["Core levels of the products of the adsorption of the methylchlorosilanes on bare Mo(110), changing the number of Cl", "Core levels of the products of the adsorption of SiMeCl3 on the close-packed faces of bare metals, changing the metal", "Core levels of the products of the adsorption of SiMeCl3 on the metals, nitrides and oxides that meet in selective deposition, changing the surface"], "slab": "The slab was cut from the bulk crystal, with 4 atomic layers. The lowest 2 are held at the bulk's places. Here its cell has 64 Mo, Si, C, 3 H and 3 Cl in all, on 1.12 nm², which makes 0.89 of the added species per nm².", "definition": "A binding energy is the energy that takes one electron out of that atom's core shell, with the other electrons relaxed and the nuclei held, as in the main line of an X-ray photoelectron spectrum (XPS). It counts from the Fermi level. For a shift from a gas, the clean face's work function is added. A shift is this line less the other, so that a positive one is a higher binding energy. Its initial-state part is the change in the depth of the shell's Kohn–Sham level without a hole, and its final-state part is the rest, which is negative where the hole is better screened. Satellites, multiplets and vibrations are left out.", "method": "Plane-wave PAW DFT in VASP 6.6.1, in r²SCAN, RPBE and PBEsol, all on that one structure, with a cutoff of 450 eV, real-space projectors, Gaussian smearing of 0.15 eV, a Γ-centred 3×3 mesh, and the Coulomb kernel cut off across the vacuum. The PAW files are Mo_sv, Si_GW, C, H and Cl_GW. Each energy is the difference of two self-consistent total energies, with and without the hole (ΔSCF). The hole is spherical and has no spin, and the rest of the core is frozen. The runs have no spin. The electron goes to the Fermi level. Our own classical correction, for a charge and its mirror image with the calculated dipole, takes out the repulsion of the hole's periodic images. Charges are Bader's, from critic2, and count the hole's own. They're only a rough guide to a shift, since a hole makes its atom's basin swell, and the border between two atoms of one element moves easily. So a species' gain of Bader electrons overstates what the hole draws from the slab, most of all where its atom is bonded to the surface. A bond here is a distance within about 0.4 Å of the sum of two covalent radii. For H that is 0.3 Å, so a line's fragment may be named without an H that bridges to the surface.", "scale": "The calculation gives only differences, so each functional is made to match one measured line of each element, which no shift depends on: Si 2p3/2 at 107.1 eV in SiH4 gas (our estimate from the 107.3 eV that Ozaki et al., 2016 give for Si 2p, which we take for the doublet's centre); Cl 2p3/2 at 207.39 eV in HCl gas (as given by Beach, 1985); C 1s at 290.84 eV in CH4 gas (as given by Wang and Chong, 2025); Mo 3d5/2 at 227.9 eV from the Fermi level in molybdenum (as given by the X-Ray Data Booklet).", "known_errors": "Our lab check was on faces of metals, clean and with atoms or small molecules. r²SCAN missed 19 measured shifts of the substrate's own top atoms by 0.07 eV on average, or 20% of their mean size (RPBE by 0.06 eV and PBEsol by 0.06 eV), and by 0.1 at most, and had the right sign in 15 of the 15 of 0.2 eV or more. It missed 34 binding energies by 0.20 eV on average, or 0.05% (RPBE by 0.26 eV and PBEsol by 0.27 eV), and by 0.7 at most. In a change of those from one species or surface to another it missed by 0.29 eV, or 23% of the changes' mean size. That met our own marks. It had no case like this one, with such a species on this sort of substrate, so these values' errors may be larger. On the molecules by which we chose the PAW files, r²SCAN's shifts differed on average from those of all-electron PySCF, whose whole core relaxes, by 0.18 eV for Si (7%; 6 molecules; 0.11 eV in the final-state part alone), 0.09 eV for Cl (3%; 7 molecules; 0.03 eV in the final-state part alone), 0.05 eV for C (1%; 10 molecules; 0.03 eV in the final-state part alone) and 0.17 eV for Mo (3%; 4 molecules; 0.04 eV in the final-state part alone). In tests on Al, Cu or Ru, a line moved by 0.02 eV on average and 0.07 at most with the holes twice as far apart, at the same coverage (6 holes, in PBEsol); by 0.01 eV on average and 0.02 at most with a finer k-mesh (6 holes, in PBEsol); by 0.04 eV on average and 0.14 at most with a cutoff of 600 eV and exact projectors (6 holes, in r²SCAN). At the top of a tall species the holes' distance moved one by 0.11 eV. No thicker slab of a metal was tested. No shift of a surface species from a free molecule was checked against measurements, and such a one also has the error of the face's vacuum level. The lines are for this coverage, and include the field of the species in the other cells. In three PBEsol tests outside metals, a quarter of the coverage moved a line by 0.14 to 0.37 eV, or 14 to 27% of the species' change to the vacuum level. A line also depends on its structure: bonds 0.02 Å shorter moved one molecule's Hf 4f by 0.22 eV.", "substrate": {"about": "Its own lines are of a hole in a supercell of 64 atoms of the bulk crystal, at the slab's calculated lattice. The scales' crystals have lattices of their own, so even a pure metal's line can differ a little from the one that sets its scale.", "binding_energy_eV": {"Mo 3d5/2": {"r²SCAN": 227.9, "RPBE": 227.9, "PBEsol": 227.9}}, "clean_face's_work_function_eV": {"r²SCAN": 4.63, "RPBE": 4.45, "PBEsol": 4.74}, "work_function_with_the_species_in_r²SCAN_eV": 4.21}, "lines": [{"line": "Si 2p3/2", "atom": "Si1", "which_is": "Si in CH3Si, bonded to C, and to 4 Mo of the surface", "atoms_like_it_with_itself": 1, "bond_lengths_ang": {"C": [1.88], "surface Mo": [2.42, 2.49, 2.72, 2.75]}, "height_over_the_clean_face's_outermost_heavy_atom_ang": 1.8, "binding_energy_eV": {"r²SCAN": 98.72, "RPBE": 98.83, "PBEsol": 98.97}, "shifts": [{"from": "free SiMeCl3's Si bonded to C and 3 Cl", "eV": {"r²SCAN": -5.8, "RPBE": -5.66, "PBEsol": -5.3}, "initial-state_part_in_r²SCAN_eV": -2.33, "final-state_part_in_r²SCAN_eV": -3.47}], "in_r²SCAN": {"bader_charge_without_and_with_the_hole_e": [0.47, -0.26], "species'_gain_of_bader_electrons_with_the_hole": 1.39, "correction_for_the_hole's_images_already_included_eV": 0.0}}, {"line": "Cl 2p3/2", "atom": "Cl2", "which_is": "Cl, bonded to 3 Mo of the surface", "atoms_like_it_with_itself": 3, "bond_lengths_ang": {"surface Mo": [2.54, 2.55, 2.55]}, "height_over_the_clean_face's_outermost_heavy_atom_ang": 1.9, "binding_energy_eV": {"r²SCAN": 199.48, "RPBE": 199.5, "PBEsol": 199.54}, "shifts": [{"from": "free SiMeCl3's Cl bonded to Si", "eV": {"r²SCAN": -2.17, "RPBE": -2.24, "PBEsol": -1.99}, "initial-state_part_in_r²SCAN_eV": 1.09, "final-state_part_in_r²SCAN_eV": -3.26}], "in_r²SCAN": {"bader_charge_without_and_with_the_hole_e": [-0.65, -0.13], "species'_gain_of_bader_electrons_with_the_hole": 0.55, "range_of_the_like_atoms'_initial-state_shifts_from_this_one_eV": [-0.2, 0.0], "correction_for_the_hole's_images_already_included_eV": 0.0}}, {"line": "C 1s", "atom": "C3", "which_is": "C in CH3Si, bonded to 3 H and Si", "atoms_like_it_with_itself": 1, "bond_lengths_ang": {"H": [1.09, 1.09, 1.09], "Si": [1.88]}, "height_over_the_clean_face's_outermost_heavy_atom_ang": 3.7, "binding_energy_eV": {"r²SCAN": 284.05, "RPBE": 284.11, "PBEsol": 284.11}, "shifts": [{"from": "free SiMeCl3's C bonded to 3 H and Si", "eV": {"r²SCAN": -2.21, "RPBE": -2.28, "PBEsol": -2.08}, "initial-state_part_in_r²SCAN_eV": 0.05, "final-state_part_in_r²SCAN_eV": -2.26}], "in_r²SCAN": {"bader_charge_without_and_with_the_hole_e": [-0.77, -1.39], "species'_gain_of_bader_electrons_with_the_hole": 0.86, "correction_for_the_hole's_images_already_included_eV": -0.1}}, {"line": "Mo 3d5/2", "atom": "Mo4", "which_is": "surface Mo bonded to 10 Mo, and to Cl and Si of the species", "atoms_like_it_with_itself": 3, "bond_lengths_ang": {"Mo": "2.65 to 3.20", "species Cl": [2.54], "species Si": [2.75]}, "height_over_the_clean_face's_outermost_heavy_atom_ang": 0.1, "binding_energy_eV": {"r²SCAN": 227.87, "RPBE": 227.85, "PBEsol": 227.86}, "shifts": [{"from": "the substrate's own line", "eV": {"r²SCAN": -0.03, "RPBE": -0.04, "PBEsol": -0.04}, "initial-state_part_in_r²SCAN_eV": 0.07, "final-state_part_in_r²SCAN_eV": -0.1}], "in_r²SCAN": {"bader_charge_without_and_with_the_hole_e": [0.27, -0.18], "range_of_the_like_atoms'_initial-state_shifts_from_this_one_eV": [-0.11, 0.04], "correction_for_the_hole's_images_already_included_eV": 0.0}}, {"line": "Mo 3d5/2", "atom": "Mo5", "which_is": "surface Mo bonded to 10 Mo, and to Cl of the species", "atoms_like_it_with_itself": 6, "bond_lengths_ang": {"Mo": "2.64 to 3.16", "species Cl": [2.55]}, "height_over_the_clean_face's_outermost_heavy_atom_ang": 0.0, "binding_energy_eV": {"r²SCAN": 227.72, "RPBE": 227.71, "PBEsol": 227.72}, "shifts": [{"from": "the substrate's own line", "eV": {"r²SCAN": -0.17, "RPBE": -0.19, "PBEsol": -0.18}, "initial-state_part_in_r²SCAN_eV": -0.02, "final-state_part_in_r²SCAN_eV": -0.15}], "in_r²SCAN": {"bader_charge_without_and_with_the_hole_e": [0.12, -0.31], "range_of_the_like_atoms'_initial-state_shifts_from_this_one_eV": [-0.02, 0.06], "correction_for_the_hole's_images_already_included_eV": 0.0}}, {"line": "Mo 3d5/2", "atom": "Mo6", "which_is": "surface Mo bonded to 10 Mo, and to Si of the species", "atoms_like_it_with_itself": 1, "bond_lengths_ang": {"Mo": "2.64 to 3.27", "species Si": [2.42]}, "height_over_the_clean_face's_outermost_heavy_atom_ang": 0.0, "binding_energy_eV": {"r²SCAN": 227.61, "RPBE": 227.6, "PBEsol": 227.59}, "shifts": [{"from": "the substrate's own line", "eV": {"r²SCAN": -0.29, "RPBE": -0.29, "PBEsol": -0.3}, "initial-state_part_in_r²SCAN_eV": -0.26, "final-state_part_in_r²SCAN_eV": -0.03}], "in_r²SCAN": {"bader_charge_without_and_with_the_hole_e": [-0.03, -0.52], "correction_for_the_hole's_images_already_included_eV": 0.0}}], "agreement_of_the_functionals": {"shifts_whose_sign_they_agree_on": 5, "shifts_whose_sign_they_disagree_on": 0, "other_shifts_within_0.1_eV_of_zero_in_one_or_more": 1, "their_mean_span": "0.17 eV, or 9% of the shifts' mean size"}, "clean_face's_top_atoms'_binding_energies_in_r²SCAN_eV": ["Mo bonded to 10 Mo, 0.0 Å deep: 227.71", "Mo bonded to 14 Mo, 2.1 Å deep: 228.03"], "structure": {"about": "In Å, with z along the outward normal. The atoms with lines are numbered, and the rest of the species and the slab's nearest atoms follow.", "cell_ang": [[10.891, 0.0, 0.0], [-3.63, 10.268, 0.0], [0.0, 0.0, 21.0]], "atoms": ["Si1 0.00 0.00 0.00", "Cl2 3.23 -2.15 0.11", "C3 0.17 0.14 1.86", "Mo4 1.79 -1.15 -1.73", "Mo5 2.79 -3.74 -1.84", "Mo6 -0.88 -1.24 -1.87", "H 1.15 -0.20 2.18", "H -0.59 -0.48 2.35", "H 0.03 1.18 2.18", "Cl 2.53 2.36 0.10", "Cl -1.48 3.22 0.16", "Mo -2.73 3.99 -1.81", "Mo 1.06 1.39 -1.78", "Mo 3.79 1.34 -1.81", "Mo 2.72 3.96 -1.82", "Mo 4.60 -1.16 -1.80", "Mo 0.01 3.99 -1.80", "Mo -1.66 1.36 -1.67", "Mo 3.68 -2.46 -3.96", "Mo -1.78 -2.49 -4.02", "Mo 0.05 0.09 -4.00", "Mo 1.88 -5.06 -3.99", "Mo 0.06 -3.76 -1.86", "Mo -3.59 -1.16 -1.84", "Mo 0.97 -2.48 -3.98", "Mo 2.79 0.10 -3.95", "Mo 5.57 -3.82 -1.84", "Mo -2.66 0.08 -3.98", "Mo -2.66 -3.75 -1.87", "Mo 4.61 -5.02 -3.99"]}, "run_times": ["the ground state of a slab in VASP, in PBEsol and then RPBE and then r²SCAN (72 atoms): 3,327 s on 16 vCPUs (AMD EPYC).", "a core hole of a slab in VASP, in PBEsol and then RPBE and then r²SCAN, 6 runs (72 atoms): 2,519 to 4,583 s each on 16 vCPUs (AMD EPYC, Intel Xeon)."]}